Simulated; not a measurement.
{"formula": "KTlPo2", "space_group": "I4/mcm", "property": "band gap", "method": {"name": "HSE06, without phonons or spin–orbit coupling, but for the values that name the coupling", "program": "dft", "known_error": "In our tests HSE06 closed several narrow gaps, of up to 0.3 eV, and an optical one of 0.75 eV. A zero can also be false where the real crystal has a lower symmetry."}, "notes": ["The calculation keeps the crystal's symmetry, so it could miss a gap that needs orbitals or charges to order, or atoms to pair.", "The remaining notes are on the crystal's structure and ground state.", "Nearly all the compounds of Po from which the hull is built are copies of like elements' compounds, so a missing competing phase is likelier than usual."], "values": {"band_gap_eV": 0.0, "band_gap_with_spin_orbit_eV": 0.0}, "structure": {"cell": {"a": 8.802, "c": 7.499}, "sites": [["K", "4a", 0, 0, 0.25], ["Tl", "4b", 0, 0.5, 0.25], ["Po", "8h", 0.1883, 0.6883, 0]], "relaxed_in": "r²SCAN+rVV10", "starting_structure": "a guess, made by putting other elements into another crystal's structure, with its cell estimated from like compounds, by learned potentials and a fit to DFT's volumes"}, "ground_state": {"method": "r²SCAN+rVV10", "program": "dft", "energy_above_hull_meV_per_atom": 41, "band_gap_eV": 0.0, "band_gap_with_spin_orbit_eV": 0.0, "magnetic_order": "none"}, "notes_on_the_results": {"notes": ["The valence and conduction bands overlap, by at least 0.18 eV.", "When HSE06 is made self-consistent with spin–orbit coupling, any gap is still under 0.05 eV.", "The remaining notes are on the crystal's structure and ground state.", "Spin–orbit coupling takes the ground state's density of states at the Fermi level from 0.04 to 0.12 per eV per atom."]}, "run_times": {"this_property": ["HSE06 single point with band energies (8 atoms, 45 k-points, bands at 4 k-points): 33 s on 16 vCPUs (Intel Xeon).", "HSE06+SOC single point with band energies (8 atoms, 45 k-points, bands at 1 k-point): 2.7 h on 32 vCPUs (Intel Xeon).", "Together these used 87 vCPU-hours."]}}